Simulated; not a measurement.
{"material": "amorphous Ti₀.₇Si₀.₃O₁.₄₅N₀.₃₆ on Si", "family": "amorphous insulators on silicon, germanium and other cubic channels", "design": {"channel": "Si", "host": "Ti", "guest": "Si", "share": 0.3, "nitrogen": 0.2}, "what": "one cell of amorphous Ti₀.₇Si₀.₃O₁.₄₅N₀.₃₆", "formula": "Ti28N14O59Si12", "method": "Quenched from the melt with the learned potential PET-MAD, which also gave the vibrations, and relaxed with its cell in r²SCAN (our DFT code). The gap with vibrations is from one snapshot, so its difference from the gap at rest is noisy. A gap is at Γ. It passes over one filled level for every 20 anions, and up to as many empty ones that are spread over fewer than ten atoms. Our DFT code is version 0.2.0, and VASP is version 6.6.1, in our patched build r10. PET-MAD gives forces in two ways, as the gradient of its energy and by a quicker direct prediction, which needn't agree with it. This cell was quenched with the gradient, and the glasses in the method's own check against measurements with the direct forces. The optical permittivity is from r²SCAN in VASP.", "check_against_measurements": {"summary": "This method failed its check, against internal photoemission from one group on 12 channels and photoemission from seven groups on silicon. Between channels, a change in the insulator's conduction edge over the channel's valence edge was 0.68 eV off (root mean square), where 0.5 was allowed and predicting no change gives 0.70. A change of insulator was 0.69 eV off for electrons, against 0.64, and 0.87 for holes, against 0.92. Without silica, both were about twice as far off as predicting no change. Against internal photoemission, the conduction edges of insulators other than silica lay 0.5 eV too low on silicon, on average, and 0.5 eV too high on germanium. Barriers for holes were 0.7 eV too high on average, and Al₂O₃'s and HfO₂'s on silicon 0.9 to 2.3 eV too high. Nine of the alloy channels weren't compared, SiGe among them. The channel's gap, which the barrier for electrons subtracts, is unchecked, as are the density, the permittivity and the bonds.", "properties": {}}, "caveats": ["By our own rule, a cell is partly crystallised if its cations' strongest Bragg peak is over half a perfect crystal's. Glassy ones have 0.15 to 0.4 of it, and some lie between.", "The hybrid's gaps of these glasses can miss those of real films by about 2 eV either way. Silica's is 9.9 eV against a measured 8.9 (Afanas'ev and Stesmans, 2000)."], "quench_ps": 14.1, "partly_crystallised": false, "density_g_cm3": 2.937, "optical_permittivity_zz": 4.08, "gap_ev": {"r2scan": 2.704, "hse06": 3.765, "dielectric_dependent_pbe0": 4.484, "dielectric_dependent_pbe0_with_vibrations": 4.53}, "cations": {"Si": {"anions_around": 4.0, "median_bond_angstrom": 1.643}, "Ti": {"anions_around": 4.893, "median_bond_angstrom": 1.9}}, "largest_force_left_ev_angstrom": 0.046, "structure_from_learned_potential": {"lattice_angstrom": [[11.762, 0.0, 0.0], [0.0, 11.762, 0.0], [0.0, 0.0, 11.762]], "sites_fractional": [["Ti", 0.7377, 0.5732, 0.8561], ["Si", 0.9947, 0.0094, 0.7602], ["Si", 0.8441, 0.6242, 0.4851], ["Si", 0.5036, 0.2121, 0.8616], ["Ti", 0.5831, 0.7806, 0.1125], ["O", 0.4665, 0.1967, 0.7278], ["O", 0.7099, 0.3474, 0.3648], ["N", 0.8756, 0.7273, 0.1324], ["Ti", 0.1277, 0.0764, 0.0054], ["O", 0.1765, 0.5416, 0.6345], ["O", 0.6189, 0.6025, 0.7206], ["O", 0.4397, 0.2728, 0.4489], ["Ti", 0.1887, 0.3967, 0.6842], ["O", 0.8559, 0.6168, 0.3453], ["O", 0.0218, 0.4036, 0.7346], ["O", 0.0349, 0.5206, 0.1387], ["O", 0.2193, 0.9687, 0.0528], ["O", 0.2392, 0.1117, 0.4828], ["O", 0.5102, 0.4811, 0.4017], ["Si", 0.7973, 0.6975, 0.2496], ["O", 0.2658, 0.8508, 0.837], ["Ti", 0.8346, 0.8952, 0.1245], ["Si", 0.2767, 0.292, 0.9406], ["Ti", 0.6056, 0.0597, 0.063], ["O", 0.9173, 0.0921, 0.6808], ["O", 0.7071, 0.4008, 0.1333], ["Ti", 0.2313, 0.2927, 0.2164], ["N", 0.9651, 0.5874, 0.5571], ["O", 0.3514, 0.6376, 0.3168], ["Si", 0.3663, 0.7931, 0.9135], ["O", 0.3166, 0.7089, 0.0067], ["Ti", 0.6195, 0.541, 0.1022], ["Ti", 0.2102, 0.8695, 0.6953], ["O", 0.5198, 0.2937, 0.2512], ["O", 0.2637, 0.1513, 0.9571], ["N", 0.7553, 0.516, 0.5348], ["N", 0.5052, 0.0894, 0.9387], ["Ti", 0.1339, 0.7928, 0.3545], ["O", 0.685, 0.1966, 0.0754], ["Ti", 0.603, 0.5462, 0.5627], ["O", 0.1474, 0.67, 0.4439], ["Ti", 0.9448, 0.4367, 0.8727], ["O", 0.4565, 0.7613, 0.1955], ["Ti", 0.4543, 0.295, 0.607], ["Ti", 0.8613, 0.141, 0.5466], ["N", 0.4717, 0.0467, 0.1512], ["O", 0.1241, 0.7532, 0.6447], ["O", 0.9138, 0.0092, 0.2044], ["N", 0.6974, 0.1643, 0.5293], ["Ti", 0.7176, 0.3257, 0.9769], ["Ti", 0.3005, 0.6833, 0.1647], ["O", 0.1677, 0.7546, 0.2099], ["O", 0.3147, 0.1695, 0.2356], ["O", 0.8143, 0.994, 0.453], ["O", 0.6165, 0.897, 0.4375], ["O", 0.6179, 0.8301, 0.645], ["Ti", 0.3737, 0.0259, 0.0258], ["O", 0.4676, 0.0498, 0.4109], ["O", 0.1329, 0.3077, 0.5693], ["O", 0.8671, 0.3181, 0.9361], ["O", 0.6435, 0.1195, 0.2904], ["O", 0.2153, 0.3341, 0.8264], ["O", 0.9268, 0.8895, 0.7685], ["N", 0.7571, 0.7404, 0.8431], ["O", 0.9826, 0.7254, 0.9173], ["O", 0.4615, 0.7528, 0.823], ["O", 0.6322, 0.264, 0.864], ["O", 0.7977, 0.833, 0.2971], ["Ti", 0.6528, 0.0481, 0.4284], ["Ti", 0.1212, 0.2063, 0.4591], ["Ti", 0.7185, 0.3298, 0.5158], ["N", 0.8297, 0.4865, 0.766], ["O", 0.5841, 0.3829, 0.603], ["N", 0.2091, 0.3459, 0.059], ["O", 0.4145, 0.3032, 0.9234], ["O", 0.8569, 0.2344, 0.2346], ["O", 0.4345, 0.8859, 0.9927], ["Si", 0.1011, 0.6378, 0.5708], ["Ti", 0.4665, 0.1387, 0.2781], ["Ti", 0.3287, 0.9882, 0.4687], ["Ti", 0.5001, 0.6289, 0.3163], ["O", 0.0313, 0.062, 0.8829], ["N", 0.6605, 0.6633, 0.2157], ["O", 0.6483, 0.4708, 0.9451], ["O", 0.8542, 0.5456, 0.9721], ["N", 0.8684, 0.304, 0.561], ["N", 0.6763, 0.9165, 0.0985], ["O", 0.3217, 0.3888, 0.2966], ["O", 0.0735, 0.1509, 0.129], ["O", 0.3439, 0.386, 0.6419], ["O", 0.2449, 0.8979, 0.3805], ["Ti", 0.9066, 0.4489, 0.6307], ["Si", 0.4491, 0.3699, 0.3477], ["Si", 0.1437, 0.4782, 0.0621], ["Ti", 0.9723, 0.1419, 0.2516], ["N", 0.5716, 0.6749, 0.4715], ["O", 0.5935, 0.6719, 0.0048], ["O", 0.4952, 0.5224, 0.178], ["O", 0.114, 0.9885, 0.6926], ["N", 0.7956, 0.7632, 0.5074], ["O", 0.8741, 0.9058, 0.9774], ["Si", 0.6482, 0.7891, 0.5154], ["Si", 0.8577, 0.8651, 0.4205], ["O", 0.9934, 0.8518, 0.4024], ["O", 0.081, 0.506, 0.9391], ["Si", 0.8822, 0.8113, 0.8741], ["Ti", 0.9643, 0.6308, 0.0432], ["Ti", 0.7041, 0.2761, 0.2312], ["Ti", 0.608, 0.7501, 0.7733], ["O", 0.327, 0.9128, 0.6016], ["O", 0.1099, 0.2661, 0.3151], ["O", 0.9852, 0.1311, 0.4299], ["O", 0.2459, 0.5486, 0.1211]]}, "structure_after_r2scan": {"lattice_angstrom": [[11.391, -0.047, -0.328], [-0.047, 11.955, -0.109], [-0.328, -0.109, 11.708]], "sites_fractional": [["Ti", 0.7357, 0.5709, 0.857], ["Si", 0.9874, 0.0055, 0.7647], ["Si", 0.8472, 0.6299, 0.4886], ["Si", 0.5039, 0.2012, 0.8581], ["Ti", 0.5754, 0.7804, 0.1009], ["O", 0.4542, 0.1941, 0.7242], ["O", 0.7153, 0.3539, 0.3597], ["N", 0.8796, 0.7266, 0.1355], ["Ti", 0.1243, 0.08, 0.0142], ["O", 0.1884, 0.5507, 0.6512], ["O", 0.6127, 0.6006, 0.7144], ["O", 0.4208, 0.2818, 0.4581], ["Ti", 0.1983, 0.4057, 0.6941], ["O", 0.8651, 0.623, 0.3495], ["O", 0.0252, 0.4071, 0.7353], ["O", 0.0506, 0.5173, 0.1347], ["O", 0.2155, 0.9707, 0.0553], ["O", 0.2366, 0.1053, 0.4782], ["O", 0.5042, 0.4795, 0.4022], ["Si", 0.8005, 0.6974, 0.2501], ["O", 0.2893, 0.8941, 0.8488], ["Ti", 0.839, 0.8932, 0.1295], ["Si", 0.2824, 0.2845, 0.9447], ["Ti", 0.6048, 0.057, 0.0654], ["O", 0.9042, 0.0871, 0.6868], ["O", 0.7019, 0.3973, 0.131], ["Ti", 0.212, 0.2833, 0.2124], ["N", 0.9714, 0.5958, 0.568], ["O", 0.3442, 0.6401, 0.3081], ["Si", 0.3679, 0.7927, 0.9105], ["O", 0.2916, 0.7273, 0.9969], ["Ti", 0.6165, 0.5393, 0.1004], ["Ti", 0.221, 0.8873, 0.7009], ["O", 0.5102, 0.2896, 0.26], ["O", 0.2608, 0.1465, 0.9555], ["N", 0.7559, 0.5222, 0.5314], ["N", 0.506, 0.0749, 0.9249], ["Ti", 0.1362, 0.7833, 0.3563], ["O", 0.6795, 0.1961, 0.0705], ["Ti", 0.5982, 0.5449, 0.5527], ["O", 0.1574, 0.6738, 0.4576], ["Ti", 0.9481, 0.438, 0.8748], ["O", 0.4525, 0.7554, 0.1907], ["Ti", 0.4543, 0.3028, 0.6144], ["Ti", 0.862, 0.1439, 0.549], ["N", 0.4569, 0.0477, 0.1341], ["O", 0.1421, 0.7612, 0.6601], ["O", 0.922, 0.0085, 0.2093], ["N", 0.6956, 0.1649, 0.5152], ["Ti", 0.7186, 0.325, 0.9747], ["Ti", 0.2924, 0.6889, 0.1556], ["O", 0.1492, 0.741, 0.2063], ["O", 0.3016, 0.1662, 0.2405], ["O", 0.8168, 0.9928, 0.4519], ["O", 0.6098, 0.8967, 0.437], ["O", 0.6133, 0.826, 0.6437], ["Ti", 0.3712, 0.0118, 0.9976], ["O", 0.4671, 0.054, 0.4025], ["O", 0.1478, 0.3127, 0.5758], ["O", 0.873, 0.3223, 0.9417], ["O", 0.6392, 0.1138, 0.275], ["O", 0.2234, 0.329, 0.8272], ["O", 0.9241, 0.8843, 0.7729], ["N", 0.7506, 0.7375, 0.8478], ["O", 0.9879, 0.7264, 0.9247], ["O", 0.4424, 0.7406, 0.8104], ["O", 0.6354, 0.2556, 0.8572], ["O", 0.7999, 0.8319, 0.2967], ["Ti", 0.6524, 0.0442, 0.4161], ["Ti", 0.1247, 0.2102, 0.466], ["Ti", 0.7165, 0.3279, 0.5103], ["N", 0.8282, 0.4886, 0.7649], ["O", 0.5922, 0.382, 0.6033], ["N", 0.2117, 0.3419, 0.0568], ["O", 0.4248, 0.2889, 0.9346], ["O", 0.8516, 0.2304, 0.2356], ["O", 0.4581, 0.8686, 0.9959], ["Si", 0.1126, 0.6455, 0.5848], ["Ti", 0.458, 0.1343, 0.2661], ["Ti", 0.3323, 0.9879, 0.4653], ["Ti", 0.4977, 0.6253, 0.3085], ["O", 0.0225, 0.0608, 0.8895], ["N", 0.6604, 0.6595, 0.2125], ["O", 0.6483, 0.4675, 0.9403], ["O", 0.8612, 0.5478, 0.9727], ["N", 0.8693, 0.3052, 0.5655], ["N", 0.6759, 0.9147, 0.1025], ["O", 0.3063, 0.3866, 0.2912], ["O", 0.0769, 0.1625, 0.1382], ["O", 0.3592, 0.4045, 0.6598], ["O", 0.2524, 0.8896, 0.3741], ["Ti", 0.9084, 0.4565, 0.6323], ["Si", 0.4357, 0.3675, 0.3515], ["Si", 0.157, 0.4763, 0.0557], ["Ti", 0.9721, 0.1454, 0.2584], ["N", 0.5698, 0.674, 0.4654], ["O", 0.5811, 0.6644, 0.0], ["O", 0.4934, 0.5165, 0.1766], ["O", 0.1098, 0.9925, 0.6983], ["N", 0.7975, 0.7671, 0.5086], ["O", 0.875, 0.9025, 0.9829], ["Si", 0.6462, 0.7903, 0.5134], ["Si", 0.8617, 0.8655, 0.4242], ["O", 0.0018, 0.8505, 0.4107], ["O", 0.0916, 0.5067, 0.9319], ["Si", 0.8818, 0.809, 0.879], ["Ti", 0.9758, 0.6367, 0.0508], ["Ti", 0.6945, 0.277, 0.229], ["Ti", 0.5985, 0.7441, 0.7673], ["O", 0.3335, 0.9258, 0.6037], ["O", 0.0996, 0.2681, 0.3241], ["O", 0.9841, 0.1341, 0.4367], ["O", 0.2694, 0.5501, 0.0999]]}, "run_times": ["r²SCAN and HSE06 on the channel's crystal in our DFT code (8 atoms): 26 s on 16 vCPUs (Intel Xeon).", "melt and quench of the insulator on the channel with PET-MAD, 10 runs (224 atoms): 439 to 985 s each on 16 vCPUs (AMD EPYC, Intel Xeon).", "r²SCAN relaxation of the stack in our DFT code, 10 runs (224 atoms): 109 to 257 s each on 16 vCPUs (AMD EPYC, Intel Xeon).", "melt, quench and vibrations of the glass with PET-MAD, on its energy's gradient, 6 runs (113 atoms): 3,133 to 3,794 s each on 4 vCPUs (AMD EPYC).", "r²SCAN relaxation of the glass in our DFT code, 6 runs (113 atoms): 239 to 993 s each on 16 vCPUs (AMD EPYC, Intel Xeon).", "levels of the glass in our DFT code, once with HSE06 and twice with dielectric-dependent PBE0, 6 runs (113 atoms): 463 to 808 s each on 16 vCPUs (Intel Xeon)."]}